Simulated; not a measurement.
{"formula": "MoTeO6", "space_group": "R-3", "property": "point defect", "of": {"defect": "interstitial Mo"}, "method": {"name": "HSE06 supercell at one k-point, with the atoms held where r²SCAN left them after a search in PBEsol, and corrected for its size", "program": "VASP 6.6.1, with our DFT code for the band gap and the permittivities, and pydefect 0.10.1 for the correction"}, "notes": ["Charges from +6 to +2 were calculated, in a supercell of 64 atoms whose images lie 10.1 Å apart. There, at one mean-value k-point, away from Γ, VASP relaxed 13 defect structures with PBEsol, and then, with r²SCAN, the best at each charge that the defect held. A relaxation stops, often at its first step in the second functional, once it is predicted to gain under 4 meV more in the first or 8 meV in the second, and that gain is counted. One that runs out of steps may have up to 50 meV left. The size correction (after Kumagai and Oba) uses a static permittivity of 50 to 61 by axis.", "Each charge's spin was chosen at a k-point that splits degenerate levels, and in PBEsol unless another came close there, so a higher one may be the true one. Only its likeliest places were calculated, so a lower one may have been missed. Only the nearest neighbours are listed, so longer bonds may be left out.", "In such a compound of Mo, HSE06's gap may be too wide as well as too narrow, and the levels' depths err with it.", "The remaining notes are on the crystal's structure and ground state.", "The gap in r²SCAN is typically 20 to 30% too narrow, by our tests."], "caution": "Some of these results are doubtful; see the notes after them.", "values": {"host_band_gap_eV": 2.87, "stable_charges": null, "transition_levels": [{"charges": "+6/+5", "above_valence_band_eV": 1.9, "below_conduction_band_eV": 0.97}, {"charges": "+5/+4", "above_valence_band_eV": 2.37, "below_conduction_band_eV": 0.5}, {"charges": "+4/+2", "above_valence_band_eV": null, "below_conduction_band_eV": null}, {"charges": "+2/+1", "above_valence_band_eV": null, "below_conduction_band_eV": null}, {"charges": "+1/0", "above_valence_band_eV": null, "below_conduction_band_eV": null}]}, "structure": {"cell": {"a": 5.05, "c": 13.12}, "sites": [["Mo", "3a", 0, 0, 0], ["Te", "3b", 0, 0, 0.5], ["O", "18f", -0.0002, 0.3927, 0.2506]], "relaxed_in": "r²SCAN", "starting_structure": "a calculated one from the Alexandria database"}, "ground_state": {"method": "r²SCAN", "program": "our DFT code", "energy_above_hull_meV_per_atom": 56, "magnetic_order": "none"}, "notes_on_the_results": {"notes": ["VASP then ran HSE06 on five of the defect's structures and on the perfect cell, with the atoms held. Those are the states that were stable in r²SCAN or might become so, with any other spin that lay lowest in PBEsol but that neither of the two could hold, and the hybrid hasn't tested any other charge. The valence-band top is the perfect cell's highest level, moved by r²SCAN's step from its k-point to the true top, and the gap of 2.9 eV is HSE06's by our DFT code. These values leave out spin–orbit coupling, which hardly changes the ground state's gap.", "The study in r²SCAN has these doubts. Whether a charge more negative than +2 is stable isn't known, since that turns on an energy that this method can't give. The hybrid ran only on its structures, so a level beside a charge of +1 and 0 isn't settled here either.", "As the Fermi level rises through the gap, the defect's charge seems to go from +6 to +5, then +4, then +2, then +1, then 0. (+6/+5) lies 1.90 eV above the valence-band top and 0.97 eV below the conduction-band bottom. (+5/+4) lies 2.37 eV above the valence-band top and 0.50 eV below the conduction-band bottom. (+4/+2) isn't settled: at a charge of +3, its electron might trap itself in so polar a crystal, and no distortion that would trap it was calculated. Whatever that state's energy, the charges +4 and +2 cross 2.61 eV above the valence-band top and 0.26 eV below the conduction-band bottom. The charge of +2 may not be stable at all, since the state at a charge of +3 may lie lower. (+2/+1) isn't settled: at a charge of +1, its electron might trap itself in so polar a crystal, and no distortion that would trap it was calculated. (+1/0) isn't settled: at a charge of +1, its electron might trap itself in so polar a crystal, and no distortion that would trap it was calculated. It isn't known whether the defect can turn negative.", "Counting from the valence-band top, the study from r²SCAN's energies, in the same gap, has (+6/+5) at 1.91 eV; (+5/+4) unsettled at 2.61 eV; (+4/+2) unsettled at 2.67 eV; (+2/+1) not settled; (+1/0) not settled. That study's energy at a charge of +5 isn't plain r²SCAN's, whose self-interaction tends to spread a carrier. The trapped electron's energy is taken from its orbital, as calculated in the same structure without that carrier. Not all of that study's levels are settled.", "At a charge of +4, it has 5 O at 1.74 to 2.05 Å. At a charge of +5, with one unpaired electron and 76% of the atoms' spin on one Mo, it has 6 O at 1.86 to 2.11 Å. At a charge of +2, it has 6 O at 1.78 to 2.16 Å. At a charge of +6, it has 6 O at 1.86 to 2.03 Å.", "At a charge of +4, HSE06 leaves a force of 1.2 eV/Å, net of any in the perfect cell, on an atom, so that state might gain up to some tenths of an eV by relaxing. With self-interaction taken out, the study in r²SCAN traps an electron 0.96 eV from the conduction-band bottom, at a charge of +5. Methods can differ by half an eV or more on such a carrier, even on one structure.", "Where Mo has a partly filled d or f shell, its levels are less sure, since its structures and spins come from semilocal functionals, and a hybrid too can misplace such a shell. At a charge of +6 the correction for the cell's size is 2.5 eV. It takes the charge as a point, and hasn't been tested here at so high a charge, so what rests on that state is less sure than usual."], "on_the_method": {"known_error": "This sort of defect wasn't checked systematically, but donors' levels deeper than 0.1 eV were 0.3 eV from measured ones on average, and anion vacancies' 0.5 eV."}}, "run_times": {"this_property": ["Our DFT code, r²SCAN single point (8 atoms, 98 k-points): 6 s on 4 vCPUs (Intel Xeon).", "Our DFT code, HSE06 single point with band energies (8 atoms, 98 k-points, bands at 3 k-points): 28 s on 16 vCPUs (Intel Xeon).", "Our DFT code, r²SCAN single point with band energies (8 atoms, 6×6×6 k-mesh, bands at 4 k-points): 7 s on 4 vCPUs (Intel Xeon).", "Our DFT code, r²SCAN DFPT Γ-point phonons, permittivity and Born charges with their ground state (8 atoms, 162 k-points, further k-points of its own for the field's response): 69 s on 16 vCPUs (Intel Xeon).", "pydefect, finite-size charge corrections, 31 runs: 2 to 3 s each on 4 vCPUs, summing to 65 s.", "Its runs, timed or not, include those on the perfect crystal, and the semilocal search for the defect's structures."]}}